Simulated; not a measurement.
{"formula": "Na2CaZrSi2O7F2", "space_group": "P2_1/c", "property": "point defect", "of": {"defect": "interstitial H"}, "method": {"name": "r²SCAN supercell at one k-point, searched from several starting structures in PBEsol, relaxed in VASP, given its energies by single points in our DFT code, corrected for its size, and set against HSE06's band edges", "program": "VASP 6.6.1 for the supercells' structures, with our DFT code for their energies, our DFT code for the band edges and the permittivity, and pydefect 0.10.1 for the correction", "known_error": "Hydrogen's levels were 0.07 eV from measured ones on average in eight semiconductors, though in wide gaps it came out deep where a shallow state is also seen; formation energies were 0.5 eV off for Schottky and Frenkel pairs, nearly all in halides, and a like calculation of neutral oxygen vacancies was 0.8 eV off. All those tests but the oxygen vacancies' had VASP's energies for the supercells, and not our DFT code's. The cells weren't relaxed again in our DFT code, which would usually change the energies only slightly."}, "notes": ["Charges from +1 to −1 were calculated, in a supercell of 120 atoms whose images lie 12.4 Å apart. There, at one mean-value k-point, away from Γ, VASP relaxed 13 defect structures with PBEsol, and then, with r²SCAN, the best at each charge that the defect held. A relaxation stops, often at its first step in the second functional, once it is predicted to gain under 4 meV more in the first or 8 meV in the second, and that gain is counted. One that runs out of steps may have up to 50 meV left. The size correction (after Kumagai and Oba) uses a static permittivity of 7.4 to 13.1 by axis.", "Only its likeliest places were calculated, so a lower one may have been missed. Only the nearest neighbours are listed, so longer bonds may be left out. HSE06 often makes so wide a gap too narrow, by a few tenths of an eV or, in the widest, by over 2 eV, so levels may lie further from one edge or both than is given, and one just inside the true gap may be missed. The edges' error also passes into the formation energies of charged states, and of those with a shallow or localised carrier.", "The remaining notes are on the crystal's structure and ground state.", "The gap in r²SCAN is typically 20 to 30% too narrow, by our tests."], "structure": {"cell": {"a": 7.276, "b": 10.495, "c": 10.018, "beta": 89.93}, "sites": [["Na", "4e", 0.1139, 0.0743, 0.1182], ["Na", "4e", 0.3721, 0.5648, 0.3781], ["Ca", "4e", 0.1278, 0.7017, 0.1076], ["Zr", "4e", 0.3735, 0.197, 0.3892], ["Si", "4e", 0.097, 0.1193, 0.6697], ["Si", "4e", 0.3457, 0.6203, 0.8345], ["O", "4e", 0.1253, 0.6507, 0.8382], ["O", "4e", 0.1343, 0.5194, 0.226], ["O", "4e", 0.1625, 0.143, 0.5156], ["O", "4e", 0.1666, 0.2363, 0.7648], ["O", "4e", 0.381, 0.0245, 0.2861], ["O", "4e", 0.4126, 0.6464, 0.9859], ["O", "4e", 0.4221, 0.7285, 0.7333], ["F", "4e", 0.1331, 0.611, 0.5168], ["F", "4e", 0.3742, 0.1267, 0.9879]], "relaxed_in": "r²SCAN", "starting_structure": "a measured one from the Crystallography Open Database"}, "values": {"host_band_gap_eV": 6.73, "stable_charges": [1, -1], "transition_levels": [{"charges": "+1/-1", "above_valence_band_eV": 4.54, "below_conduction_band_eV": 2.2}], "formation_energy_with_fermi_level_at_valence_band_top_eV": {"+1": -2.56, "-1": 6.51}, "formation_energy_with_fermi_level_in_mid_gap_eV": 0.81, "growth_for_these_energies": {"favours_the_defect": "most", "chemical_potentials_from_elements_at_0_K_eV": {"H": -0.71}, "in_equilibrium_with": ["H₂ gas at 1000 K and 1 bar"]}}, "ground_state": {"method": "r²SCAN", "program": "our DFT code", "energy_above_hull_meV_per_atom": 0, "magnetic_order": "none"}, "notes_on_the_results": {"notes": ["Aligned by the mean electrostatic potential, HSE06's valence-band top lies 0.81 eV below r²SCAN's, and its conduction-band bottom 0.40 eV above r²SCAN's, whose gap is 5.53 eV with the supercell's settings. Unless it is said below, a deep level stays put while those edges move, so its depth changes by that edge's shift.", "The formation energies and levels are from single points in our DFT code with r²SCAN, at the same k-point, on the structures that VASP relaxed: the perfect cell's and the defect's at charges of +1, 0 and −1. The elements' energies are our DFT code's too, as the chemical potentials are. The structures, the spins and the orbitals that decide which states count are VASP's. So are r²SCAN's own gap and band edges above.", "The level (+1/−1) takes more than one electron at once (negative U), and there the charge 0 lies 1.26 eV higher.", "At a charge of +1, it has 1 O at 1.00 Å. At a charge of −1, it has 1 Si at 1.57 Å.", "With the Fermi level at the valence-band top, the formation energy is 3.24 eV at a charge of 0. By these runs that charge is never stable.", "H₂ is taken as no richer than at 1000 K and 1 bar, and all else is at 0 K. Steam and hydrogen's other gaseous compounds are counted only as solids at 0 K, so in a crystal that hydrogen reduces easily the true formation energy is higher. With the Fermi level less than 2.56 eV above the valence-band top, or less than 0.22 eV below the conduction-band bottom, its energy is below zero, so it would form until it had pushed the Fermi level back."]}, "run_times": {"this_property": ["Our DFT code, r²SCAN single point (60 atoms, 16 k-points): 8 s on 16 vCPUs (AMD EPYC).", "Our DFT code, HSE06 single point with band energies (60 atoms, 12 k-points, bands at 3 k-points): 5.2 min on 32 vCPUs (Intel Xeon).", "Our DFT code, r²SCAN single point with band energies (60 atoms, 36 k-points, bands at 4 k-points): 39 s on 16 vCPUs (Intel Xeon).", "Our DFT code, r²SCAN DFPT Γ-point phonons, permittivity and Born charges with their ground state (60 atoms, 16 k-points, further k-points of its own for the field's response): 7.2 min on 16 vCPUs (Intel Xeon).", "pydefect, finite-size charge corrections, 13 runs: 2 to 3 s each on 4 vCPUs, summing to 27 s.", "Our DFT code, r²SCAN single point, 4 runs (1 k-point): from 50 s (121 atoms, charged cell) to 4.0 min (121 atoms, spin-polarised) on 4 vCPUs (Intel Xeon), summing to 7.3 min.", "Its runs, timed or not, include those on the perfect crystal, and any on an element, but not those behind its hull of competing phases."]}}